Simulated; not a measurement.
{"film": "amorphous In–Ga–Zn oxide (In:Ga:Zn = 3:1:1)", "defect": "an oxygen vacancy", "method": "Plane-wave PAW DFT in VASP 6.6.1, with the potentials In_d, Ga_d_GW, Zn, O and H, at 450 eV, in a periodic amorphous cell of about 72 metal atoms, made self-consistent at the one k-point (¼, ¼, ¼). Each run begins with a rough one in PBEsol, which in a charged cell gives a BRMIX warning, as it starts from neutral atoms. Every run is a single point at a structure that r²SCAN relaxed in our DFT code, in a cell that a learned potential had quenched. A defect's structure is a minimum from a search about one site. It needn't be the lowest there, nor its charge the stable one. The cell has one defect for about 100 O, and a uniform background cancels any charge. Its O are matched to the perfect film's by the least movement, which also names any vacant site, and a distance from the defect is from the nearest of that site and its H. r²SCAN and LAK are meta-GGAs, and HSE06 is a screened hybrid. A hyperfine coupling, as ESR or ENDOR sees it, is between the cell's one unpaired electron and a nucleus, with the atoms at rest, scalar relativity and no spin–orbit coupling. It has an isotropic (Fermi contact) part and a dipolar one, and its principal values include both. The core's polarisation is included for O, and left out for the metals. The nuclear g-factors are 5.586 for ¹H, −0.758 for ¹⁷O, 1.231 for ¹¹⁵In, 1.344 for ⁶⁹Ga and 0.350 for ⁶⁷Zn, from PySCF's table. An atom's spin is that within its own sphere, so the atoms' spins add up to less than one, and H's small sphere holds only about 37% of a neutral H atom's. The spread is the share of the atoms over which the spin lies, by the participation ratio of their spins' sizes. The pattern's standard deviation is that in field of all the ESR lines together, resolved splittings included, from the couplings of all the cell's In, Ga and H, taken as those isotopes, over all directions, at a g of 2 and in a much greater field. It isn't one line's width, and where one nucleus gives most of it, ESR may see separate lines. In, Ga and Zn count as bonded to O within 2.65, 2.35 and 2.5 Å, and to H within 2.45, 2.2 and 2.25, and H to O within 1.3.", "film's_making": "The film is modelled by 8 cubic, periodic and stoichiometric cells of 168 atoms, with no surface and no hydrogen of their own. A learned potential cooled each from a melt, at 10 K/ps from 1,900 to 700 K, at no pressure. r²SCAN relaxed the cells to zero pressure, though a cube keeps a shear stress of about 1 GPa, and aged them: it put a vacancy (neutral, and +2) or a proton at each O, or a hydride beside each metal atom, relaxed, undid that and relaxed again, and kept any form that was over 0.04 eV lower with no O–O or metal–metal bond. A wider search can still find lower ones. A sputtered or ALD film isn't made so, and its structure may differ.", "known_errors": "Such a form is almost never the stable one, and many sites have none. Of about 2,100, 99% lay over the mean of the two neighbouring charges in HSE06, and a neutral H atom by 1.7 to 3.2 eV. In eight small radicals in r²SCAN, each element's largest principal values were on average within 3% of those of PySCF with all electrons. In another, whose spin lies in a p orbital of O, r²SCAN's isotropic part there was 50% too large, and HSE06's 4%. At a Zn with spin in its d shell, the core's term that is left out can exceed the isotropic coupling. In six defects' cells in r²SCAN, four k-points moved the largest isotropic coupling by at most 3%, though in three the gap closed, so a larger cell, which wasn't tried, might not hold the electron so. LAK's and HSE06's values are at r²SCAN's structure, and would differ at their own. No second code has repeated a film.", "lab_check": "Against the largest principal values at ten nuclei, of interstitial Zn in ZnSe, H in CaF₂, muonium in MgO and the radicals ZnH, GaO and InO, HSE06's median miss was 5%, with eight within 30%, which passes our bars of 15% and three quarters. r²SCAN's was 5%, and LAK's 6%. But the only Ga and In among them, in GaO and InO, were 46 and 68% too small in HSE06, 30 and 44% in r²SCAN, and 10 and 12% in LAK. We found no measured coupling of a vacancy, or in a film.", "series": "Hyperfine couplings: oxygen vacancies in amorphous In–Ga–Zn oxide (In:Ga:Zn = 3:1:1)", "cell": {"name": "cell 2, site 106", "atoms_with_no_defect": "In42 Ga14 Zn14 O98", "side_Å": 12.91, "film's_density_g/cm³": 6.27}, "charge": "+1", "metals_about_the_vacant_site_in_the_perfect_film": "In3", "atoms_within_4_Å_of_the_defect_or_described_below,_by_their_numbers_in_this_cell,_xyz_in_Å": "the vacant site: 0.00 0.00 0.00; In 29: 0.82 -0.93 1.54; In 13: -1.68 -0.91 -0.90; In 33: 0.08 2.08 -0.92; O 153: -1.75 1.05 -1.68; O 164: -0.23 -1.48 -2.33; O 99: 2.69 -0.48 0.65; O 83: 1.29 1.16 -2.24; O 98: -0.76 2.64 0.85; O 71: -0.99 -0.89 2.62; O 110: 1.26 1.14 2.47; O 94: -3.03 0.25 0.30; O 163: 1.30 -2.80 0.53; O 162: 2.16 2.38 0.04; In 9: 2.98 0.59 -1.17; O 119: -1.95 -2.90 -0.04; Ga 53: 0.36 2.70 2.32; Zn 63: -1.78 -2.53 1.84; In 35: 1.24 -2.88 -1.98; O 86: 2.71 -1.20 -2.61; In 8: 3.51 -2.58 0.53", "about_this_form": ["In r²SCAN this form's highest filled level lies over the conduction edge or within 0.6 eV of it, so in a larger cell the band may take its electrons."], "electrons": "one more than O²⁻, OH⁻, H⁻ and H₂ need", "spin's_spread": {"r²SCAN": 0.148, "LAK": 0.118, "HSE06": 0.105}, "atom_with_the_most_spin_in_its_sphere": {"r²SCAN": "In 29", "LAK": "In 29", "HSE06": "In 29"}, "nuclei,_which_are_any_H_and_the_atoms_with_the_most_spin_or_contact_density": [{"nucleus": "¹¹⁵In of atom 29", "neighbours": "O at 2.11, 2.11, 2.18, 2.21 and 2.31 Å; nearest metal Zn at 3.07 Å", "from_the_defect_Å": 1.97, "in_the_perfect_film": "O at 2.03, 2.15, 2.18, 2.21, 2.22 and 2.29 Å; nearest metal Zn at 3.10 Å", "moved_from_there_Å": 0.09, "spin_in_s,_p_and_d": {"r²SCAN": "0.040 0.027 0.010", "LAK": "0.043 0.033 0.010", "HSE06": "0.049 0.030 0.011"}, "isotropic_coupling_MHz": {"r²SCAN": 1207, "LAK": 1245, "HSE06": 1376}, "principal_values_MHz": {"r²SCAN": [1170, 1176, 1276], "LAK": [1200, 1205, 1330], "HSE06": [1333, 1339, 1456]}}, {"nucleus": "¹¹⁵In of atom 13", "neighbours": "O at 2.11, 2.12, 2.15, 2.18 and 2.24 Å; nearest metal Ga at 3.00 Å", "from_the_defect_Å": 2.11, "in_the_perfect_film": "O at 2.06, 2.13, 2.15, 2.19, 2.20 and 2.31 Å; nearest metal Ga at 3.02 Å", "moved_from_there_Å": 0.04, "spin_in_s,_p_and_d": {"r²SCAN": "0.036 0.026 0.008", "LAK": "0.038 0.031 0.009", "HSE06": "0.044 0.029 0.009"}, "isotropic_coupling_MHz": {"r²SCAN": 1093, "LAK": 1078, "HSE06": 1231}, "principal_values_MHz": {"r²SCAN": [1059, 1063, 1157], "LAK": [1037, 1041, 1157], "HSE06": [1192, 1195, 1305]}}, {"nucleus": "¹⁷O of atom 71", "neighbours_(and_how_many_O_each_metal_has)": "Zn at 1.98 Å (4 O), In at 2.11 Å (5 O), In at 2.18 Å (6 O), Zn at 2.29 Å (5 O)", "from_the_defect_Å": 2.94, "in_the_perfect_film": "Zn at 1.96 Å (4 O), Zn at 2.11 Å (5 O), In at 2.17 Å (6 O), In at 2.18 Å (6 O)", "moved_from_there_Å": 0.15, "spin_in_s,_p_and_d": {"r²SCAN": "0.007 0.038 0.000", "LAK": "0.007 0.044 0.000", "HSE06": "0.008 0.039 0.000"}, "isotropic_coupling_MHz": {"r²SCAN": -63.2, "LAK": -67.1, "HSE06": -72.1}, "principal_values_MHz": {"r²SCAN": [-55.8, -56.3, -77.4], "LAK": [-59.2, -59.4, -82.8], "HSE06": [-63.9, -64.1, -88.3]}}, {"nucleus": "¹⁷O of atom 99", "neighbours_(and_how_many_O_each_metal_has)": "In at 2.11 Å (5 O), In at 2.13 Å (6 O), In at 2.26 Å (7 O), In at 2.31 Å (6 O)", "from_the_defect_Å": 2.81, "in_the_perfect_film": "In at 2.14 Å (6 O), In at 2.15 Å (6 O), In at 2.20 Å (7 O), In at 2.27 Å (6 O)", "moved_from_there_Å": 0.17, "spin_in_s,_p_and_d": {"r²SCAN": "0.003 0.024 0.000", "LAK": "0.004 0.028 0.000", "HSE06": "0.004 0.024 0.000"}, "isotropic_coupling_MHz": {"r²SCAN": -31.7, "LAK": -32.4, "HSE06": -35.6}, "principal_values_MHz": {"r²SCAN": [-27.0, -27.0, -41.1], "LAK": [-27.1, -27.3, -42.8], "HSE06": [-30.5, -30.7, -45.6]}}, {"nucleus": "¹¹⁵In of atom 33", "neighbours": "O at 2.01, 2.04, 2.12, 2.23 and 2.31 Å; nearest metal In at 3.27 Å", "from_the_defect_Å": 2.28, "in_the_perfect_film": "O at 2.05, 2.09, 2.09, 2.19, 2.28 and 2.45 Å; nearest metal In at 3.18 Å", "moved_from_there_Å": 0.22, "spin_in_s,_p_and_d": {"r²SCAN": "0.005 0.002 0.002", "LAK": "0.004 0.001 0.003", "HSE06": "0.006 0.003 0.003"}, "isotropic_coupling_MHz": {"r²SCAN": 168, "LAK": 126, "HSE06": 175}, "principal_values_MHz": {"r²SCAN": [164, 165, 177], "LAK": [120, 122, 135], "HSE06": [169, 170, 186]}}, {"nucleus": "¹¹⁵In of atom 8", "neighbours": "O at 2.20, 2.22, 2.26, 2.28, 2.29, 2.30 and 2.50 Å; nearest metal In at 3.10 Å", "from_the_defect_Å": 4.39, "in_the_perfect_film": "O at 2.20, 2.20, 2.20, 2.29, 2.29, 2.30 and 2.55 Å; nearest metal In at 3.08 Å", "moved_from_there_Å": 0.04, "spin_in_s,_p_and_d": {"r²SCAN": "0.006 0.000 0.000", "LAK": "0.005 0.000 0.000", "HSE06": "0.006 0.001 0.000"}, "isotropic_coupling_MHz": {"r²SCAN": 184, "LAK": 146, "HSE06": 181}, "principal_values_MHz": {"r²SCAN": [184, 184, 186], "LAK": [145, 146, 148], "HSE06": [180, 181, 183]}}], "ESR_pattern's_standard_deviation_mT": {"whole": {"r²SCAN": 175.0, "LAK": 173.6, "HSE06": 195.2}, "without_the_nucleus_that_adds_most": {"r²SCAN": 123.5, "LAK": 117.4, "HSE06": 134.7}}, "run_times": ["r²SCAN single point with spin, and hyperfine couplings, in VASP (167 atoms): 2,135 s on 16 vCPUs (AMD EPYC).", "LAK single point with spin, and hyperfine couplings, in VASP (167 atoms): 3,258 s on 16 vCPUs (AMD EPYC).", "HSE06 single point with spin, and hyperfine couplings, in VASP (167 atoms): 4,345 s on 32 vCPUs (Intel Xeon)."]}